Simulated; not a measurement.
{"series": "Dopants on 1.56% of the In sites of InP (3.1×10²⁰ cm⁻³)", "what_changes": "the dopant", "about": "These values are gathered from the members' own records, and the series may have further members that aren't given here. A pair of members is compared in the methods that have both. The methods disagree on it if two put it in opposite orders, each by more than any stated margin, and it's otherwise too close to tell if one is within that margin. Signs are counted likewise. A percentage is null where the mean size is within the margin. Agreement between methods doesn't show that they're right.", "quantities": [{"quantity": "free electrons for each dopant, with holes negative", "methods_and_checks": ["Plane-wave PAW calculations in VASP 6.6.1 (our patched build) of ordered supercells with the undoped lattice, on r²SCAN's structures (with rVV10 in a layered host), with no spin–orbit coupling. Our own script unfolds their bands onto the host's."], "members": [{"member": "Be", "r²SCAN": -1.0, "TASK": -1.0, "LAK": -1.0}, {"member": "B", "r²SCAN": 0.0, "TASK": 0.0, "LAK": 0.0}, {"member": "C", "note": "It lowers its site's symmetry to the point group 3m. Another site or form lies close, and the other methods might prefer it. In r²SCAN, TASK and LAK it has a moment. In r²SCAN, TASK and LAK a band edge isn't well defined.", "r²SCAN": 0.0, "TASK": 0.0, "LAK": 0.0}, {"member": "Mg", "r²SCAN": -1.0, "TASK": -1.0, "LAK": -1.0}, {"member": "Al", "r²SCAN": 0.0, "TASK": 0.0, "LAK": 0.0}, {"member": "Si", "note": "In r²SCAN, TASK and LAK its effect on the Fermi level is uncertain.", "r²SCAN": 1.0, "TASK": 1.0, "LAK": 1.0}, {"member": "Ca", "r²SCAN": -1.0, "TASK": -1.0, "LAK": -1.0}, {"member": "Sc", "r²SCAN": 0.0, "TASK": 0.0, "LAK": 0.0}, {"member": "Ga", "r²SCAN": 0.0, "TASK": 0.0, "LAK": 0.0}, {"member": "Ge", "note": "In TASK it has a moment. In r²SCAN, TASK and LAK its carriers are neither clearly free nor clearly bound. In r²SCAN, TASK and LAK a band edge isn't well defined."}, {"member": "Y", "r²SCAN": 0.0, "TASK": 0.0, "LAK": 0.0}, {"member": "Cd", "r²SCAN": -1.0, "TASK": -1.0, "LAK": -1.0}, {"member": "Sn", "note": "In TASK its carriers are neither clearly free nor clearly bound. In r²SCAN its effect on the Fermi level is uncertain. In TASK a band edge isn't well defined.", "r²SCAN": 1.0, "LAK": 1.0}, {"member": "Hg", "r²SCAN": -1.0, "TASK": -1.0, "LAK": -1.0}, {"member": "Tl", "r²SCAN": 0.0, "TASK": 0.0, "LAK": 0.0}, {"member": "Pb", "note": "In r²SCAN, TASK and LAK it has a moment. In r²SCAN, TASK and LAK a band edge isn't well defined.", "r²SCAN": 0.0, "TASK": 0.0, "LAK": 0.0}], "agreement": {"margin": 0.15, "all methods": {"on_each_member's_sign": {"agree": 7, "disagree": 0, "too_close_to_tell": 8}, "on_each_pair's_order": {"agree": 66, "disagree": 0, "too_close_to_tell": 39}}, "LAK against r²SCAN": {"on_each_member's_sign": {"agree": 7, "disagree": 0, "too_close_to_tell": 8}, "on_each_pair's_order": {"agree": 66, "disagree": 0, "too_close_to_tell": 39}, "mean_difference": 0.0, "mean_absolute_difference_as_percent_of_the_mean_size": 0.0, "mean_absolute_difference_in_changes_between_members_as_percent_of_their_mean_size": 0.0}, "TASK against r²SCAN": {"on_each_member's_sign": {"agree": 6, "disagree": 0, "too_close_to_tell": 8}, "on_each_pair's_order": {"agree": 53, "disagree": 0, "too_close_to_tell": 38}, "mean_difference": 0.0, "mean_absolute_difference_as_percent_of_the_mean_size": 0.0, "mean_absolute_difference_in_changes_between_members_as_percent_of_their_mean_size": 0.0}}}, {"quantity": "the change in the gap between the host's band edges, at the undoped lattice, in eV", "methods_and_checks": ["Plane-wave PAW calculations in VASP 6.6.1 (our patched build) of ordered supercells with the undoped lattice, on r²SCAN's structures (with rVV10 in a layered host), with no spin–orbit coupling. Our own script unfolds their bands onto the host's. None of these functionals has the carriers' dynamical screening, which narrows a real doped crystal's gap, and only the hybrid has part of their exchange. The gap's narrowing by carriers missed our check: for Si in β-Ga₂O₃ and Zn in GaAs, HSE06 gave only about 12% of that inferred from measurements, and the meta-GGAs about 5%. For 11 isovalent dopants in tetrahedral hosts and In₂O₃, HSE06's change of gap, with the lattice free, always had the measured sign, and a median error of 0.02 eV, or 18% (15 to 34% in the meta-GGAs). It missed our check on the differences between one host's dopants. The array's shape matters. For 147 dopants in two shapes of cell, scaled to one concentration, r²SCAN's change of gap differed by a median of 0.012 eV (28% of it), and for one in ten by over 0.04 eV, or more than its own size. The edges are the host's own, at Γ and at Γ, and each is the mean of any states that the dopant splits, at one k-point of the cell. Its own states, a split-off one or another valley may lie further into the gap."], "members": [{"member": "Be", "r²SCAN": 0.004, "TASK": -0.003, "LAK": -0.005}, {"member": "B", "r²SCAN": -0.091, "TASK": -0.138, "LAK": -0.122}, {"member": "C", "note": "It lowers its site's symmetry to the point group 3m. Another site or form lies close, and the other methods might prefer it. In r²SCAN, TASK and LAK it has a moment. In r²SCAN, TASK and LAK a band edge isn't well defined."}, {"member": "Mg", "r²SCAN": 0.019, "TASK": 0.017, "LAK": 0.014}, {"member": "Al", "r²SCAN": 0.015, "TASK": 0.018, "LAK": 0.011}, {"member": "Si", "note": "In r²SCAN, TASK and LAK its effect on the Fermi level is uncertain.", "r²SCAN": -0.052, "TASK": -0.07, "LAK": -0.069}, {"member": "Ca", "r²SCAN": 0.022, "TASK": 0.016, "LAK": 0.016}, {"member": "Sc", "r²SCAN": 0.063, "TASK": 0.061, "LAK": 0.058}, {"member": "Ga", "r²SCAN": -0.013, "TASK": -0.017, "LAK": -0.016}, {"member": "Ge", "note": "In TASK it has a moment. In r²SCAN, TASK and LAK its carriers are neither clearly free nor clearly bound. In r²SCAN, TASK and LAK a band edge isn't well defined."}, {"member": "Y", "r²SCAN": 0.056, "TASK": 0.053, "LAK": 0.052}, {"member": "Cd", "r²SCAN": -0.023, "TASK": -0.028, "LAK": -0.029}, {"member": "Sn", "note": "In TASK its carriers are neither clearly free nor clearly bound. In r²SCAN its effect on the Fermi level is uncertain. In TASK a band edge isn't well defined.", "r²SCAN": -0.049, "LAK": -0.058}, {"member": "Hg", "r²SCAN": -0.062, "TASK": -0.072, "LAK": -0.075}, {"member": "Tl", "r²SCAN": -0.032, "TASK": -0.058, "LAK": -0.044}, {"member": "Pb", "note": "In r²SCAN, TASK and LAK it has a moment. In r²SCAN, TASK and LAK a band edge isn't well defined."}], "agreement": {"margin": 0.01, "all methods": {"on_each_member's_sign": {"agree": 12, "disagree": 0, "too_close_to_tell": 1}, "on_each_pair's_order": {"agree": 70, "disagree": 0, "too_close_to_tell": 8}}, "LAK against r²SCAN": {"on_each_member's_sign": {"agree": 12, "disagree": 0, "too_close_to_tell": 1}, "on_each_pair's_order": {"agree": 70, "disagree": 0, "too_close_to_tell": 8}, "mean_difference": -0.00954, "mean_absolute_difference_as_percent_of_the_mean_size": 24.8, "mean_absolute_difference_in_changes_between_members_as_percent_of_their_mean_size": 14.1}, "TASK against r²SCAN": {"on_each_member's_sign": {"agree": 11, "disagree": 0, "too_close_to_tell": 1}, "on_each_pair's_order": {"agree": 59, "disagree": 0, "too_close_to_tell": 7}, "mean_difference": -0.0106, "mean_absolute_difference_as_percent_of_the_mean_size": 29.4, "mean_absolute_difference_in_changes_between_members_as_percent_of_their_mean_size": 25.2}}}, {"quantity": "the change in the gap once the lattice is free, in eV", "methods_and_checks": ["Plane-wave PAW calculations in VASP 6.6.1 (our patched build) of ordered supercells with the undoped lattice, on r²SCAN's structures (with rVV10 in a layered host), with no spin–orbit coupling. Our own script unfolds their bands onto the host's. None of these functionals has the carriers' dynamical screening, which narrows a real doped crystal's gap, and only the hybrid has part of their exchange. The gap's narrowing by carriers missed our check: for Si in β-Ga₂O₃ and Zn in GaAs, HSE06 gave only about 12% of that inferred from measurements, and the meta-GGAs about 5%. For 11 isovalent dopants in tetrahedral hosts and In₂O₃, HSE06's change of gap, with the lattice free, always had the measured sign, and a median error of 0.02 eV, or 18% (15 to 34% in the meta-GGAs). It missed our check on the differences between one host's dopants. The array's shape matters. For 147 dopants in two shapes of cell, scaled to one concentration, r²SCAN's change of gap differed by a median of 0.012 eV (28% of it), and for one in ten by over 0.04 eV, or more than its own size. The edges are the host's own, at Γ and at Γ, and each is the mean of any states that the dopant splits, at one k-point of the cell. Its own states, a split-off one or another valley may lie further into the gap. To that is added the undoped host's change of gap, in r²SCAN, under the strain that would free the doped cell."], "members": [{"member": "Be", "r²SCAN": 0.048, "TASK": 0.041, "LAK": 0.039}, {"member": "B", "r²SCAN": -0.029, "TASK": -0.076, "LAK": -0.059}, {"member": "C", "note": "It lowers its site's symmetry to the point group 3m. Another site or form lies close, and the other methods might prefer it. In r²SCAN, TASK and LAK it has a moment. In r²SCAN, TASK and LAK a band edge isn't well defined."}, {"member": "Mg", "r²SCAN": 0.025, "TASK": 0.024, "LAK": 0.02}, {"member": "Al", "r²SCAN": 0.036, "TASK": 0.039, "LAK": 0.032}, {"member": "Ca", "r²SCAN": 0.0, "TASK": -0.006, "LAK": -0.007}, {"member": "Sc", "r²SCAN": 0.061, "TASK": 0.059, "LAK": 0.056}, {"member": "Ga", "r²SCAN": 0.007, "TASK": 0.004, "LAK": 0.005}, {"member": "Ge", "note": "In TASK it has a moment. In r²SCAN, TASK and LAK its carriers are neither clearly free nor clearly bound. In r²SCAN, TASK and LAK a band edge isn't well defined."}, {"member": "Y", "r²SCAN": 0.036, "TASK": 0.033, "LAK": 0.032}, {"member": "Cd", "r²SCAN": -0.02, "TASK": -0.026, "LAK": -0.027}, {"member": "Hg", "r²SCAN": -0.059, "TASK": -0.07, "LAK": -0.073}, {"member": "Tl", "r²SCAN": -0.038, "TASK": -0.064, "LAK": -0.05}, {"member": "Pb", "note": "In r²SCAN, TASK and LAK it has a moment. In r²SCAN, TASK and LAK a band edge isn't well defined."}], "agreement": {"margin": 0.01, "all methods": {"on_each_member's_sign": {"agree": 9, "disagree": 0, "too_close_to_tell": 2}, "on_each_pair's_order": {"agree": 46, "disagree": 0, "too_close_to_tell": 9}}, "TASK against r²SCAN": {"on_each_member's_sign": {"agree": 9, "disagree": 0, "too_close_to_tell": 2}, "on_each_pair's_order": {"agree": 46, "disagree": 0, "too_close_to_tell": 9}, "mean_difference": -0.00991, "mean_absolute_difference_as_percent_of_the_mean_size": 32.0, "mean_absolute_difference_in_changes_between_members_as_percent_of_their_mean_size": 30.4}, "LAK against r²SCAN": {"on_each_member's_sign": {"agree": 9, "disagree": 0, "too_close_to_tell": 2}, "on_each_pair's_order": {"agree": 49, "disagree": 0, "too_close_to_tell": 6}, "mean_difference": -0.009, "mean_absolute_difference_as_percent_of_the_mean_size": 27.6, "mean_absolute_difference_in_changes_between_members_as_percent_of_their_mean_size": 16.8}}}, {"quantity": "the Fermi level's depth into the valence band, in eV", "methods_and_checks": ["Plane-wave PAW calculations in VASP 6.6.1 (our patched build) of ordered supercells with the undoped lattice, on r²SCAN's structures (with rVV10 in a layered host), with no spin–orbit coupling. Our own script unfolds their bands onto the host's. The rise of the absorption edge, or of the Fermi level over the valence edge, missed our check: for 10 donors in oxides and GaN, HSE06's was always above the measured one, by a median of 0.24 eV, or 82%, and the meta-GGAs' by 0.23 to 0.29 eV. It had the right order in 39 of the 41 pairs of one lab's samples that differ by over 0.05 eV. Between two shapes of cell, for 120 donors and acceptors in r²SCAN, the dopant's effect on the Fermi level differed by a median of 0.006 eV (2% of its depth), and for one in ten by over 0.04 eV (9%). Its effect on the mass differed by under 4% of the mass for nine in ten."], "members": [{"member": "Be", "r²SCAN": 0.109, "TASK": 0.113, "LAK": 0.103}, {"member": "Mg", "r²SCAN": 0.109, "TASK": 0.113, "LAK": 0.102}, {"member": "Ca", "r²SCAN": 0.098, "TASK": 0.102, "LAK": 0.091}, {"member": "Cd", "r²SCAN": 0.109, "TASK": 0.112, "LAK": 0.101}, {"member": "Hg", "r²SCAN": 0.107, "TASK": 0.109, "LAK": 0.097}], "agreement": {"margin": 0.03, "all methods": {"on_each_member's_sign": {"agree": 5, "disagree": 0}, "on_each_pair's_order": {"agree": 0, "disagree": 0, "too_close_to_tell": 10}}, "TASK against r²SCAN": {"on_each_member's_sign": {"agree": 5, "disagree": 0}, "on_each_pair's_order": {"agree": 0, "disagree": 0, "too_close_to_tell": 10}, "mean_difference": 0.0034, "mean_absolute_difference_as_percent_of_the_mean_size": 3.2, "mean_absolute_difference_in_changes_between_members_as_percent_of_their_mean_size": null}, "LAK against r²SCAN": {"on_each_member's_sign": {"agree": 5, "disagree": 0}, "on_each_pair's_order": {"agree": 0, "disagree": 0, "too_close_to_tell": 10}, "mean_difference": -0.0076, "mean_absolute_difference_as_percent_of_the_mean_size": 7.1, "mean_absolute_difference_in_changes_between_members_as_percent_of_their_mean_size": null}}}, {"quantity": "the holes' optical mass, in free electron masses", "methods_and_checks": ["Plane-wave PAW calculations in VASP 6.6.1 (our patched build) of ordered supercells with the undoped lattice, on r²SCAN's structures (with rVV10 in a layered host), with no spin–orbit coupling. Our own script unfolds their bands onto the host's. The masses missed our check against measured plasma energies: for 10 pairs of host and dopant, HSE06's median error was 32%, and the meta-GGAs' 19 to 34%. In HSE06, Mo in In₂O₃ got no mass, and counts as a miss. P in Ge was within 1%, Sn in In₂O₃ about 10% too light, C in GaAs 45% too heavy, and Nb in SrTiO₃ 65% too light. Two labs' masses for Al in ZnO themselves differ by a factor of 1.8. Between two shapes of cell, for 120 donors and acceptors in r²SCAN, the dopant's effect on the Fermi level differed by a median of 0.006 eV (2% of its depth), and for one in ten by over 0.04 eV (9%). Its effect on the mass differed by under 4% of the mass for nine in ten."], "members": [{"member": "Be", "r²SCAN": 0.493, "TASK": 0.485, "LAK": 0.535}, {"member": "Mg", "r²SCAN": 0.498, "TASK": 0.49, "LAK": 0.541}, {"member": "Ca", "r²SCAN": 0.564, "TASK": 0.557, "LAK": 0.622}, {"member": "Cd", "r²SCAN": 0.503, "TASK": 0.496, "LAK": 0.552}, {"member": "Hg", "r²SCAN": 0.516, "TASK": 0.512, "LAK": 0.578}], "agreement": {"margin": 0.04, "all methods": {"on_each_member's_sign": {"agree": 5, "disagree": 0}, "on_each_pair's_order": {"agree": 4, "disagree": 0, "too_close_to_tell": 6}}, "TASK against r²SCAN": {"on_each_member's_sign": {"agree": 5, "disagree": 0}, "on_each_pair's_order": {"agree": 4, "disagree": 0, "too_close_to_tell": 6}, "mean_difference": -0.0068, "mean_absolute_difference_as_percent_of_the_mean_size": 1.3, "mean_absolute_difference_in_changes_between_members_as_percent_of_their_mean_size": null}, "LAK against r²SCAN": {"on_each_member's_sign": {"agree": 5, "disagree": 0}, "on_each_pair's_order": {"agree": 4, "disagree": 0, "too_close_to_tell": 6}, "mean_difference": 0.0508, "mean_absolute_difference_as_percent_of_the_mean_size": 9.9, "mean_absolute_difference_in_changes_between_members_as_percent_of_their_mean_size": null}}}, {"quantity": "the holes' optical mass over that of the undoped host's rigid bands with as many, less one, in %", "methods_and_checks": ["Plane-wave PAW calculations in VASP 6.6.1 (our patched build) of ordered supercells with the undoped lattice, on r²SCAN's structures (with rVV10 in a layered host), with no spin–orbit coupling. Our own script unfolds their bands onto the host's. Between two shapes of cell, for 120 donors and acceptors in r²SCAN, the dopant's effect on the Fermi level differed by a median of 0.006 eV (2% of its depth), and for one in ten by over 0.04 eV (9%). Its effect on the mass differed by under 4% of the mass for nine in ten."], "members": [{"member": "Be", "r²SCAN": 2.0, "TASK": 2.0, "LAK": 2.0}, {"member": "Mg", "r²SCAN": 3.0, "TASK": 3.0, "LAK": 3.0}, {"member": "Ca", "r²SCAN": 16.0, "TASK": 17.0, "LAK": 18.0}, {"member": "Cd", "r²SCAN": 4.0, "TASK": 4.0, "LAK": 5.0}, {"member": "Hg", "r²SCAN": 7.0, "TASK": 8.0, "LAK": 10.0}], "agreement": {"margin": 8.0, "all methods": {"on_each_member's_sign": {"agree": 1, "disagree": 0, "too_close_to_tell": 4}, "on_each_pair's_order": {"agree": 3, "disagree": 0, "too_close_to_tell": 7}}, "TASK against r²SCAN": {"on_each_member's_sign": {"agree": 1, "disagree": 0, "too_close_to_tell": 4}, "on_each_pair's_order": {"agree": 4, "disagree": 0, "too_close_to_tell": 6}, "mean_difference": 0.4, "mean_absolute_difference_as_percent_of_the_mean_size": null, "mean_absolute_difference_in_changes_between_members_as_percent_of_their_mean_size": null}, "LAK against r²SCAN": {"on_each_member's_sign": {"agree": 1, "disagree": 0, "too_close_to_tell": 4}, "on_each_pair's_order": {"agree": 3, "disagree": 0, "too_close_to_tell": 7}, "mean_difference": 1.2, "mean_absolute_difference_as_percent_of_the_mean_size": null, "mean_absolute_difference_in_changes_between_members_as_percent_of_their_mean_size": null}}}, {"quantity": "the rise of the vertical absorption edge with holes, at the undoped lattice, in eV", "methods_and_checks": ["Plane-wave PAW calculations in VASP 6.6.1 (our patched build) of ordered supercells with the undoped lattice, on r²SCAN's structures (with rVV10 in a layered host), with no spin–orbit coupling. Our own script unfolds their bands onto the host's. None of these functionals has the carriers' dynamical screening, which narrows a real doped crystal's gap, and only the hybrid has part of their exchange. The rise of the absorption edge, or of the Fermi level over the valence edge, missed our check: for 10 donors in oxides and GaN, HSE06's was always above the measured one, by a median of 0.24 eV, or 82%, and the meta-GGAs' by 0.23 to 0.29 eV. It had the right order in 39 of the 41 pairs of one lab's samples that differ by over 0.05 eV."], "members": [{"member": "Be", "r²SCAN": 0.205, "TASK": 0.196, "LAK": 0.179}, {"member": "Mg", "r²SCAN": 0.22, "TASK": 0.215, "LAK": 0.198}, {"member": "Ca", "r²SCAN": 0.212, "TASK": 0.203, "LAK": 0.188}, {"member": "Cd", "r²SCAN": 0.178, "TASK": 0.169, "LAK": 0.154}, {"member": "Hg", "r²SCAN": 0.137, "TASK": 0.122, "LAK": 0.103}], "agreement": {"margin": 0.03, "all methods": {"on_each_member's_sign": {"agree": 5, "disagree": 0}, "on_each_pair's_order": {"agree": 6, "disagree": 0, "too_close_to_tell": 4}}, "TASK against r²SCAN": {"on_each_member's_sign": {"agree": 5, "disagree": 0}, "on_each_pair's_order": {"agree": 6, "disagree": 0, "too_close_to_tell": 4}, "mean_difference": -0.0094, "mean_absolute_difference_as_percent_of_the_mean_size": 4.9, "mean_absolute_difference_in_changes_between_members_as_percent_of_their_mean_size": 10.0}, "LAK against r²SCAN": {"on_each_member's_sign": {"agree": 5, "disagree": 0}, "on_each_pair's_order": {"agree": 6, "disagree": 0, "too_close_to_tell": 4}, "mean_difference": -0.026, "mean_absolute_difference_as_percent_of_the_mean_size": 13.7, "mean_absolute_difference_in_changes_between_members_as_percent_of_their_mean_size": 13.0}}}, {"quantity": "the lattice's mean linear strain over the dopants' density, in Å³", "methods_and_checks": ["r²SCAN in VASP 6.6.1 (our patched build): the stress of an ordered supercell, relaxed at the undoped lattice, over the host's stiffness. Against measured lattices, for 17 dopants in Si, Ge, diamond, GaAs, GaSb and two oxides, the median error in the strain over the dopants' density was 0.25 Å³, or 9%, with every sign right, which passed our check. In those oxides, Nb's in SrTiO₃ was 1% too large, and Sn's in In₂O₃ 37% too small. It has no layered host."], "members": [{"member": "Be", "r²SCAN": -8.21}, {"member": "B", "r²SCAN": -11.66}, {"member": "C", "note": "It lowers its site's symmetry to the point group 3m. Another site or form lies close, and the other methods might prefer it. In r²SCAN, TASK and LAK it has a moment. In r²SCAN, TASK and LAK a band edge isn't well defined.", "r²SCAN": -9.26}, {"member": "Mg", "r²SCAN": -1.23}, {"member": "Al", "r²SCAN": -3.91}, {"member": "Ca", "r²SCAN": 4.16}, {"member": "Sc", "r²SCAN": 0.42}, {"member": "Ga", "r²SCAN": -3.78}, {"member": "Ge", "note": "In TASK it has a moment. In r²SCAN, TASK and LAK its carriers are neither clearly free nor clearly bound. In r²SCAN, TASK and LAK a band edge isn't well defined.", "r²SCAN": -0.96}, {"member": "Y", "r²SCAN": 3.69}, {"member": "Cd", "r²SCAN": -0.48}, {"member": "Hg", "r²SCAN": -0.45}, {"member": "Tl", "r²SCAN": 1.11}, {"member": "Pb", "note": "In r²SCAN, TASK and LAK it has a moment. In r²SCAN, TASK and LAK a band edge isn't well defined.", "r²SCAN": 4.12}]}, {"quantity": "the scattering potential for holes, in eV Å³", "methods_and_checks": ["Plane-wave PAW calculations in VASP 6.6.1 (our patched build) of ordered supercells with the undoped lattice, on r²SCAN's structures (with rVV10 in a layered host), with no spin–orbit coupling. Our own script unfolds their bands onto the host's. The array folds host states near the valence edge onto each other, and the dopant's self-consistent potential mixes them. The scattering potential is the root-mean-square matrix element between those that first become nearly level, about 0.16 eV from the edge and 0.46 Å⁻¹ apart, times the cell's volume. Where a second band is nearly level at the same wavevector, the mean includes the element with it too, which may be zero by symmetry. In the Born approximation the rate of scattering between them goes as its square. It isn't a mobility, and says nothing of scattering between other states. It's left out where the dopant mixes them strongly with further levels. It hasn't been checked against measurements."], "members": [{"member": "Be", "r²SCAN": 16.0, "TASK": 18.0, "LAK": 19.0}, {"member": "Mg", "r²SCAN": 22.0, "TASK": 22.0, "LAK": 23.0}, {"member": "Ca", "r²SCAN": 30.0, "TASK": 28.0, "LAK": 28.0}, {"member": "Cd", "r²SCAN": 48.0, "TASK": 48.0, "LAK": 47.0}], "agreement": {"margin": 10.0, "all methods": {"on_each_member's_sign": {"agree": 4, "disagree": 0}, "on_each_pair's_order": {"agree": 3, "disagree": 0, "too_close_to_tell": 3}}, "TASK against r²SCAN": {"on_each_member's_sign": {"agree": 4, "disagree": 0}, "on_each_pair's_order": {"agree": 3, "disagree": 0, "too_close_to_tell": 3}, "mean_difference": 0.0, "mean_absolute_difference_as_percent_of_the_mean_size": 3.4, "mean_absolute_difference_in_changes_between_members_as_percent_of_their_mean_size": 11.5}, "LAK against r²SCAN": {"on_each_member's_sign": {"agree": 4, "disagree": 0}, "on_each_pair's_order": {"agree": 3, "disagree": 0, "too_close_to_tell": 3}, "mean_difference": 0.25, "mean_absolute_difference_as_percent_of_the_mean_size": 6.0, "mean_absolute_difference_in_changes_between_members_as_percent_of_their_mean_size": 16.3}}}, {"quantity": "the gap between the cell's own filled and empty bands, at the undoped lattice, in eV", "methods_and_checks": ["Plane-wave PAW calculations in VASP 6.6.1 (our patched build) of ordered supercells with the undoped lattice, on r²SCAN's structures (with rVV10 in a layered host), with no spin–orbit coupling. Our own script unfolds their bands onto the host's. It's over the k-points that were run, and counts the dopant's own bands. It's negative where they overlap, and isn't given where the carriers are clearly free or a band is partly filled. "], "members": [{"member": "B", "r²SCAN": 0.984, "TASK": 1.676, "LAK": 1.477}, {"member": "C", "note": "It lowers its site's symmetry to the point group 3m. Another site or form lies close, and the other methods might prefer it. In r²SCAN, TASK and LAK it has a moment. In r²SCAN, TASK and LAK a band edge isn't well defined.", "r²SCAN": 0.57, "TASK": 0.84, "LAK": 0.887}, {"member": "Al", "r²SCAN": 1.09, "TASK": 1.832, "LAK": 1.61}, {"member": "Si", "note": "In r²SCAN, TASK and LAK its effect on the Fermi level is uncertain."}, {"member": "Sc", "r²SCAN": 1.14, "TASK": 1.875, "LAK": 1.657}, {"member": "Ga", "r²SCAN": 1.07, "TASK": 1.819, "LAK": 1.591}, {"member": "Ge", "note": "In TASK it has a moment. In r²SCAN, TASK and LAK its carriers are neither clearly free nor clearly bound. In r²SCAN, TASK and LAK a band edge isn't well defined."}, {"member": "Y", "r²SCAN": 1.132, "TASK": 1.867, "LAK": 1.651}, {"member": "Sn", "note": "In TASK its carriers are neither clearly free nor clearly bound. In r²SCAN its effect on the Fermi level is uncertain. In TASK a band edge isn't well defined."}, {"member": "Tl", "r²SCAN": 1.045, "TASK": 1.756, "LAK": 1.556}, {"member": "Pb", "note": "In r²SCAN, TASK and LAK it has a moment. In r²SCAN, TASK and LAK a band edge isn't well defined.", "r²SCAN": -0.15, "TASK": 0.092, "LAK": 0.157}], "agreement": {"margin": 0.01, "all methods": {"on_each_member's_sign": {"agree": 7, "disagree": 1}, "on_each_pair's_order": {"agree": 27, "disagree": 0, "too_close_to_tell": 1}}, "TASK against r²SCAN": {"on_each_member's_sign": {"agree": 7, "disagree": 1}, "on_each_pair's_order": {"agree": 27, "disagree": 0, "too_close_to_tell": 1}, "mean_difference": 0.61, "mean_absolute_difference_as_percent_of_the_mean_size": 67.9, "mean_absolute_difference_in_changes_between_members_as_percent_of_their_mean_size": 49.8}, "LAK against r²SCAN": {"on_each_member's_sign": {"agree": 7, "disagree": 1}, "on_each_pair's_order": {"agree": 27, "disagree": 0, "too_close_to_tell": 1}, "mean_difference": 0.463, "mean_absolute_difference_as_percent_of_the_mean_size": 51.6, "mean_absolute_difference_in_changes_between_members_as_percent_of_their_mean_size": 21.3}}}, {"quantity": "the scattering potential for electrons, in eV Å³", "methods_and_checks": ["Plane-wave PAW calculations in VASP 6.6.1 (our patched build) of ordered supercells with the undoped lattice, on r²SCAN's structures (with rVV10 in a layered host), with no spin–orbit coupling. Our own script unfolds their bands onto the host's. The array folds host states near the conduction edge onto each other, and the dopant's self-consistent potential mixes them. The scattering potential is the root-mean-square matrix element between those that first become nearly level, about 0.88 eV from the edge and 0.93 Å⁻¹ apart, times the cell's volume. Where a second band is nearly level at the same wavevector, the mean includes the element with it too, which may be zero by symmetry. In the Born approximation the rate of scattering between them goes as its square. It isn't a mobility, and says nothing of scattering between other states. It's left out where the dopant mixes them strongly with further levels. It hasn't been checked against measurements."], "members": [{"member": "B", "r²SCAN": 220.0, "TASK": 250.0, "LAK": 250.0}, {"member": "Al", "r²SCAN": 24.0, "TASK": 26.0, "LAK": 27.0}, {"member": "Si", "note": "In r²SCAN, TASK and LAK its effect on the Fermi level is uncertain.", "r²SCAN": 190.0, "TASK": 210.0, "LAK": 210.0}, {"member": "Sc", "r²SCAN": 110.0, "TASK": 110.0}, {"member": "Ga", "r²SCAN": 60.0, "TASK": 66.0, "LAK": 66.0}, {"member": "Y", "r²SCAN": 82.0, "TASK": 83.0, "LAK": 75.0}, {"member": "Tl", "r²SCAN": 76.0, "LAK": 120.0}], "agreement": {"margin": 10.0, "all methods": {"on_each_member's_sign": {"agree": 7, "disagree": 0}, "on_each_pair's_order": {"agree": 18, "disagree": 0, "too_close_to_tell": 2}}, "TASK against r²SCAN": {"on_each_member's_sign": {"agree": 6, "disagree": 0}, "on_each_pair's_order": {"agree": 15, "disagree": 0}, "mean_difference": 9.83, "mean_absolute_difference_as_percent_of_the_mean_size": 8.6, "mean_absolute_difference_in_changes_between_members_as_percent_of_their_mean_size": 15.1}, "LAK against r²SCAN": {"on_each_member's_sign": {"agree": 6, "disagree": 0}, "on_each_pair's_order": {"agree": 13, "disagree": 0, "too_close_to_tell": 2}, "mean_difference": 16.0, "mean_absolute_difference_as_percent_of_the_mean_size": 16.9, "mean_absolute_difference_in_changes_between_members_as_percent_of_their_mean_size": 25.4}}}, {"quantity": "the Fermi level's depth into the conduction band, in eV", "methods_and_checks": ["Plane-wave PAW calculations in VASP 6.6.1 (our patched build) of ordered supercells with the undoped lattice, on r²SCAN's structures (with rVV10 in a layered host), with no spin–orbit coupling. Our own script unfolds their bands onto the host's. The rise of the absorption edge, or of the Fermi level over the valence edge, missed our check: for 10 donors in oxides and GaN, HSE06's was always above the measured one, by a median of 0.24 eV, or 82%, and the meta-GGAs' by 0.23 to 0.29 eV. It had the right order in 39 of the 41 pairs of one lab's samples that differ by over 0.05 eV. Between two shapes of cell, for 120 donors and acceptors in r²SCAN, the dopant's effect on the Fermi level differed by a median of 0.006 eV (2% of its depth), and for one in ten by over 0.04 eV (9%). Its effect on the mass differed by under 4% of the mass for nine in ten."], "members": [{"member": "Si", "note": "In r²SCAN, TASK and LAK its effect on the Fermi level is uncertain.", "r²SCAN": 0.849, "TASK": 0.681, "LAK": 0.77}, {"member": "Sn", "note": "In TASK its carriers are neither clearly free nor clearly bound. In r²SCAN its effect on the Fermi level is uncertain. In TASK a band edge isn't well defined.", "r²SCAN": 0.852}]}, {"quantity": "the electrons' optical mass, in free electron masses", "methods_and_checks": ["Plane-wave PAW calculations in VASP 6.6.1 (our patched build) of ordered supercells with the undoped lattice, on r²SCAN's structures (with rVV10 in a layered host), with no spin–orbit coupling. Our own script unfolds their bands onto the host's. The masses missed our check against measured plasma energies: for 10 pairs of host and dopant, HSE06's median error was 32%, and the meta-GGAs' 19 to 34%. In HSE06, Mo in In₂O₃ got no mass, and counts as a miss. P in Ge was within 1%, Sn in In₂O₃ about 10% too light, C in GaAs 45% too heavy, and Nb in SrTiO₃ 65% too light. Two labs' masses for Al in ZnO themselves differ by a factor of 1.8. Between two shapes of cell, for 120 donors and acceptors in r²SCAN, the dopant's effect on the Fermi level differed by a median of 0.006 eV (2% of its depth), and for one in ten by over 0.04 eV (9%). Its effect on the mass differed by under 4% of the mass for nine in ten."], "members": [{"member": "Si", "note": "In r²SCAN, TASK and LAK its effect on the Fermi level is uncertain.", "r²SCAN": 0.259, "TASK": 0.292, "LAK": 0.3}, {"member": "Sn", "note": "In TASK its carriers are neither clearly free nor clearly bound. In r²SCAN its effect on the Fermi level is uncertain. In TASK a band edge isn't well defined.", "r²SCAN": 0.248}]}, {"quantity": "the electrons' optical mass over that of the undoped host's rigid bands with as many, less one, in %", "methods_and_checks": ["Plane-wave PAW calculations in VASP 6.6.1 (our patched build) of ordered supercells with the undoped lattice, on r²SCAN's structures (with rVV10 in a layered host), with no spin–orbit coupling. Our own script unfolds their bands onto the host's. Between two shapes of cell, for 120 donors and acceptors in r²SCAN, the dopant's effect on the Fermi level differed by a median of 0.006 eV (2% of its depth), and for one in ten by over 0.04 eV (9%). Its effect on the mass differed by under 4% of the mass for nine in ten."], "members": [{"member": "Si", "note": "In r²SCAN, TASK and LAK its effect on the Fermi level is uncertain.", "r²SCAN": 1.0, "TASK": 10.0, "LAK": 8.0}, {"member": "Sn", "note": "In TASK its carriers are neither clearly free nor clearly bound. In r²SCAN its effect on the Fermi level is uncertain. In TASK a band edge isn't well defined.", "r²SCAN": -3.0}]}, {"quantity": "the rise of the vertical absorption edge with electrons, at the undoped lattice, in eV", "methods_and_checks": ["Plane-wave PAW calculations in VASP 6.6.1 (our patched build) of ordered supercells with the undoped lattice, on r²SCAN's structures (with rVV10 in a layered host), with no spin–orbit coupling. Our own script unfolds their bands onto the host's. None of these functionals has the carriers' dynamical screening, which narrows a real doped crystal's gap, and only the hybrid has part of their exchange. The rise of the absorption edge, or of the Fermi level over the valence edge, missed our check: for 10 donors in oxides and GaN, HSE06's was always above the measured one, by a median of 0.24 eV, or 82%, and the meta-GGAs' by 0.23 to 0.29 eV. It had the right order in 39 of the 41 pairs of one lab's samples that differ by over 0.05 eV."], "members": [{"member": "Si", "note": "In r²SCAN, TASK and LAK its effect on the Fermi level is uncertain.", "r²SCAN": 0.854, "TASK": 0.664, "LAK": 0.757}, {"member": "Sn", "note": "In TASK its carriers are neither clearly free nor clearly bound. In r²SCAN its effect on the Fermi level is uncertain. In TASK a band edge isn't well defined.", "r²SCAN": 0.859}]}]}